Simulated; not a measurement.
{"formula": "PtZr6N4", "space_group": "Cmcm", "property": "relaxed structure and formation energy", "method": {"name": "r²SCAN", "program": "dft", "known_error": "On compounds other than oxides and halides in our tests, it missed measured formation enthalpies by 0.06 eV per atom and volumes by 1.6% on average. Its competing phases and elements may have used any of our builds. Put on one zero, their energies agreed within 0.13 meV per atom in nine of ten, but about one magnetic run in fifty ended in another state."}, "notes": ["A learned potential took the relaxation's first steps, and DFT finished it. No distortion of lower symmetry was looked for, except any that an order of spins or orbitals brings, so the crystal may be unstable against one.", "The values with spin–orbit coupling rest on a further run, with no atom moved. All the others leave it out.", "The hull is built from a list of measured and predicted phases of these elements, in the same method. Most of those were relaxed by a learned potential and then loosely by DFT, which in a few left the potential's cell as it was.", "In our tests the cohesive energies of 22 transition metals missed by 0.4 eV per atom on average, and a compound carries its elements' errors in proportion.", "The states at the Fermi level are averaged over about 0.1 eV.", "A label such as Zr1 counts that element's sites, in the structure's order.", "The formation energy is relative to fcc Pt, ω-Zr (lower in r²SCAN than its usual form) and N₂ molecules.", "Our list of phases has no other structure of this formula, so none was compared."], "structure": {"cell": {"a": 3.315, "b": 11.072, "c": 17.257}, "sites": [["Pt", "4c", 0, 0.1597, 0.25], ["Zr", "4a", 0, 0, 0], ["Zr", "4c", 0, 0.8498, 0.25], ["Zr", "8f", 0, 0.2763, 0.0787], ["Zr", "8f", 0, 0.462, 0.6498], ["N", "8f", 0, 0.0951, 0.6205], ["N", "8f", 0, 0.3626, 0.539]], "relaxed_in": "r²SCAN", "before_relaxation": {"source": "a calculated one from the Alexandria database", "space_group": "Cmcm", "cell": {"a": 3.335, "b": 11.148, "c": 17.341}, "sites": [["Pt", "4c", 0, 0.1608, 0.25], ["Zr", "4a", 0, 0, 0], ["Zr", "4c", 0, 0.8499, 0.25], ["Zr", "8f", 0, 0.2761, 0.0784], ["Zr", "8f", 0, 0.4628, 0.6493], ["N", "8f", 0, 0.0949, 0.621], ["N", "8f", 0, 0.3622, 0.5392]]}}, "values": {"formation_energy_eV_per_atom": -1.658, "energy_above_hull_meV_per_atom": 24, "cohesive_energy_eV_per_atom": 7.02, "band_gap_eV": 0.0, "states_at_fermi_level_per_eV_per_atom": 0.38, "unenhanced_sommerfeld_coefficient_mJ_per_K2_per_mol_of_atoms": 0.89, "density_g_per_cm3": 8.37, "volume_Å3_per_atom": 14.39, "magnetic_order": "none", "formation_energy_with_spin_orbit_eV_per_atom": -1.658, "band_gap_with_spin_orbit_eV": 0.0, "states_at_fermi_level_with_spin_orbit_per_eV_per_atom": 0.38, "dimensions_of_bonding": 3, "is_polar": false, "nearest_neighbours_Å": {"Zr–N": 2.21, "Pt–Zr": 2.68}, "neighbours": {"Pt": "8 Zr (2 at 2.68, 4 at 2.75 and 2 at 3.23 Å)", "Zr1": "6 N (2 at 2.33 and 4 at 2.35 Å) and 12 Zr at 3.10 to 3.35 Å [ZrN₆ octahedron]", "Zr2": "2 N at 2.32 Å (149° apart), 2 Pt at 2.68 Å and 10 Zr (4 at 3.17, 2 at 3.31 and 4 at 3.49 Å) [1 more Pt at 3.43 Å]", "Zr3": "5 N (1 at 2.24, 2 at 2.30 and 2 at 2.36 Å), 12 Zr at 3.15 to 3.49 Å and 1 Pt at 3.23 Å", "Zr4": "3 N (1 at 2.21 and 2 at 2.27 Å), 2 Pt at 2.75 Å and 10 Zr at 3.10 to 3.46 Å", "N1 and N2": "6 Zr at 2.21 to 2.36 Å"}, "shortest_distances_of_other_pairs_Å": {"Pt–Pt": 3.31}, "lowest_mixture_of_other_formulas": [{"formula": "ZrN", "space_group": "P6_3/mmc", "share_of_atoms": 0.545, "formation_energy_eV_per_atom": -1.953, "structure_is_from": "our own calculations"}, {"formula": "Zr3PtN", "space_group": "Cmcm", "share_of_atoms": 0.455, "formation_energy_eV_per_atom": -1.357, "structure_is_from": "Alexandria"}], "energy_above_that_mixture_meV_per_atom": 24}, "notes_on_the_results": {"notes": ["Through its 2 to 6 N, each Zr shares edges with 0 to 12 Zr, and corners with 6 to 10 Zr (Zr–N–Zr 87 to 180°). That count leaves out Pt.", "The ZrN in the mixture lies 16 meV per atom below a measured form, which is in space group Fm-3m (COD 1538058).", "No lower state came from starting with parallel spins."]}, "run_times": {"relaxation_and_ground_state": ["The learned potential PET-MAD, first guess at the structure, which DFT may not use (22 atoms): 11 s on 4 vCPUs (Intel Xeon).", "r²SCAN single point, 2 runs (22 atoms): 25 s (96 k-points, light settings) and 34 s (40 k-points, spin-polarised) on 4 vCPUs (Intel Xeon).", "r²SCAN single point, 3 runs (22 atoms): from 9 s (96 k-points, spin-polarised, light settings) to 20 s (300 k-points) on 16 vCPUs, summing to 45 s.", "r²SCAN relaxation, 2 runs (22 atoms): 25 s (160 k-points, 5 steps) and 44 s (300 k-points, 4 steps) on 16 vCPUs (Intel Xeon).", "r²SCAN single point with band energies (22 atoms, 160 k-points, bands at 143 k-points): 25 s on 16 vCPUs (Intel Xeon).", "r²SCAN single point with density of states (22 atoms, 54 k-points, 432-point k-mesh for the density of states): 22 s on 16 vCPUs (Intel Xeon).", "r²SCAN+SOC single point with density of states (22 atoms, 54 k-points, 432-point k-mesh for the density of states): 36 s on 16 vCPUs (AMD EPYC).", "Together these used 57 vCPU-minutes."]}}